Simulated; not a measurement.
{"formula": "Ta2FeSi2", "space_group": "C2/m", "property": "Bader charges", "method": {"name": "r²SCAN, with Bader's analysis of the density", "program": "our DFT code", "known_error": "In our tests on over 100 crystals, our DFT code's and VASP's mean charges of an element differed by 0.01 e in the median, and by about 0.3 e at most, in perchlorates, where our DFT code's match a calculation with all the electrons."}, "notes": ["Sites are numbered by element in the order of the structure's list, and are given only where an element's atoms differ by 0.05 e or more.", "A Bader charge is not an oxidation state: in a salt it's usually smaller, and in an alloy it also counts how the atoms share the space.", "Our own script averages the atoms' charges, and gives any maximum of the density on a bond between two like atoms of a non-metal or metalloid to those atoms.", "Electrons between the atoms, as in an electride, count as an atom's unless the density has a maximum there.", "The values leave out spin–orbit coupling.", "The remaining notes are on the crystal's structure and ground state.", "r²SCAN puts the magnetic metals Cr, Fe and Co too low in energy beside many of their compounds, so one that has been made can seem unstable, most of all where that element is among its competing phases."], "caution": "The crystal's structure or ground state is in some doubt; see the notes after the results.", "values": {"mean_charges_e": {"Ta": 1.11, "Fe": -0.71, "Si": -0.76}, "charges_of_unlike_sites_e": {"Ta1": 1.19, "Ta2": 1.03, "Si1": -0.42, "Si2": -1.1}, "mean_basin_volumes_Å3": {"Ta": 14.4, "Fe": 12.3, "Si": 14.5}}, "structure": {"cell": {"a": 9.536, "b": 3.73, "c": 9.004, "beta": 118.88}, "sites": [["Ta", "4i", 0.0084, 0, 0.1768], ["Ta", "4i", 0.1899, 0, 0.6003], ["Fe", "4i", 0.2788, 0, 0.1259], ["Si", "4i", 0.3565, 0, 0.9273], ["Si", "4i", 0.4848, 0, 0.6225]], "relaxed_in": "r²SCAN", "starting_structure": "a calculated one from the Alexandria database"}, "ground_state": {"method": "r²SCAN", "program": "our DFT code", "energy_above_hull_meV_per_atom": 56, "magnetic_order": "antiferromagnetic"}, "notes_on_the_results": {"notes": ["The remaining notes are on the crystal's structure and ground state.", "DFT often gives a metal weak moments that the real one lacks, so this one's may not be real."]}, "run_times": {"this_property": ["Our DFT code, r²SCAN single point with Bader charges (20 atoms, 320 k-points, spin-polarised): 1.8 min on 16 vCPUs (AMD EPYC)."]}}